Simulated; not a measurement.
{"formula": "BaAg2Ta2O7", "space_group": "I4/mmm", "property": "Bader charges", "method": {"name": "r²SCAN, with Bader's analysis of the density", "program": "our DFT code", "known_error": "In our tests on over 100 crystals, our DFT code's and VASP's mean charges of an element differed by 0.01 e in the median, and by about 0.3 e at most, in perchlorates, where our DFT code's match a calculation with all the electrons."}, "notes": ["Sites are numbered by element in the order of the structure's list, and are given only where an element's atoms differ by 0.05 e or more.", "A Bader charge is not an oxidation state: in a salt it's usually smaller, and in an alloy it also counts how the atoms share the space.", "Our own script averages the atoms' charges, and gives any maximum of the density on a bond between two like atoms of a non-metal or metalloid to those atoms.", "The values leave out spin–orbit coupling.", "The remaining notes are on the crystal's structure and ground state.", "r²SCAN puts Cu's and Ag's filled d levels too high, so such a compound's gap is typically 0.8 to 1.5 eV too narrow, and can close."], "values": {"mean_charges_e": {"Ag": 0.64, "Ba": 1.58, "Ta": 3.02, "O": -1.27}, "charges_of_unlike_sites_e": {"O1": -1.37, "O2": -1.15, "O3": -1.3}, "mean_basin_volumes_Å3": {"Ag": 19.0, "Ba": 20.1, "Ta": 9.2, "O": 13.4}}, "structure": {"cell": {"a": 3.998, "c": 21.282}, "sites": [["Ag", "4d", 0, 0.5, 0.25], ["Ba", "2a", 0, 0, 0], ["Ta", "4e", 0, 0, 0.3997], ["O", "2b", 0, 0, 0.5], ["O", "4e", 0, 0, 0.3109], ["O", "8g", 0, 0.5, 0.0928]], "relaxed_in": "r²SCAN", "starting_structure": "a calculated one from the Alexandria database"}, "ground_state": {"method": "r²SCAN", "program": "our DFT code", "energy_above_hull_meV_per_atom": 71, "magnetic_order": "none"}, "run_times": {"this_property": ["Our DFT code, r²SCAN single point with Bader charges (12 atoms, 256 k-points): 17 s on 4 vCPUs (AMD EPYC)."]}}